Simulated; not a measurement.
{"material": "amorphous Ta₂O₅", "defect": "P in place of O", "method": "These results are calculated by density functional theory, in the hybrid HSE06 unless a key names another functional. The film is modelled by 6 periodic cells, with no surface, which were chosen from 8 for a low energy and a wide gap. First the learned potential PET-MAD-S 1.6 quenched them from the melt at about 70 K/ps, with springs to keep hot anions from pairing. r²SCAN then aged each by keeping whichever of over 100 local disturbances lowered it, and r²SCAN+rVV10 relaxed it to zero stress. Plain r²SCAN then relaxed its atoms once more. Each site is a random O atom of a cell. The film only relaxes about the defect, and isn't melted or annealed with it, so an impurity that was there during growth may be bonded otherwise. Our plane-wave PAW DFT code relaxed each charge at fixed volume and spin, first in r²SCAN (500 eV) from distorted starts and from the neighbouring charges' structures, and then in HSE06 (450 eV) from the best of those, at Γ. Spin–orbit coupling and zero-point motion are left out. Charged cells have Kumagai and Oba's correction, and vertical levels that of Gake et al., both in our own code, with the film's dielectric constants from perturbation theory in r²SCAN, at Γ in one to three of its cells.", "known_error": "In our tests, mostly on vacancies, H and main-group guests in oxides and nitrides, a site's thermodynamic level in HSE06 moved by 0.05 eV in VASP at the same structures (root mean square), by 0.2 in a cell four times as large, and by 0.2 with 60% more starts, which moved a mean of six sites by 0.1. Most hardly moved, and a few by 1 eV or more. Those starts moved HSE06's vertical levels by 0.4 eV, and formation energies in both HSE06 and r²SCAN by 0.2, apart from two sites in Si₃N₄. Where we compared them, HSE06's gaps of such cells lay from about 1.5 eV under measured ones (SiO₂ and AlN) to about 1 over (Nb₂O₅), so whether a level near an edge is in a real film's gap isn't settled.", "check_against_measurements": "In HSE06, eleven vertical levels in amorphous oxides were 0.9 eV from measured absorption, photoemission and detrapping energies (root mean square), which misses our bar of 0.6, though an absorption also has the attraction that these leave out. The error in a change was 1.2 eV, against 2.1 for predicting none. HSE06's thermodynamic levels in two silicate glasses failed against redox potentials in melts: under 80% of pairs were in order, and changes were worse than predicting none. A melt compensates each charge and these cells don't, and the errors follow the defect's charge, by about 1 eV for each unit.", "definitions": "A level is the Fermi level at which two relaxed charges are equal in energy, whatever barrier lies between them. A vertical level keeps the atoms of its first charge, and has no attraction between electron and hole. Each method's edges are its own highest filled and lowest empty levels of the same cell with nothing added. They can be tail states, and they and the film's own traps can lie on the miscoordinated atoms that a fast quench leaves. U is the level at which a charge gains an electron less that at which it loses one. It is given only at sites where every carrier is on or beside the defect, so its mean needn't be the difference of the mean levels. A carrier counts as spread if under about half of it lies in a sphere of 15 atoms' volume. So small a cell can't hold a shallow, hydrogen-like state. A state with no unpaired electron is spin-restricted. Each method has its own state of each charge, which is the lowest that it found, except that one with a spread carrier has to be 0.7 eV lower to count, and one with a carrier trapped elsewhere 0.5 eV. Charges that weren't tried can be lower, as the film itself can trap further carriers. A bond is any contact within 0.45 Å of the covalent radii's sum that no third atom bridges at over 80°. Formation energies have the Fermi level at the method's own valence edge, and exchange atoms with black P and O₂ molecules. They leave out what the glass itself gained, where undoing the defect shows a gain. An atom's spin or share is that in its Voronoi cell.", "charges_tried": ["+1", "0", "−1"], "site": "6 of 6", "place_angstrom": [8.62, 11.17, 3.33], "bonds_of_the_O_that_was_there_in_r2scan": "Ta at 1.90, Ta at 1.99 Å", "the_host_cells_atoms_by_number_of_bonds_in_r2scan": {"O": {"2": 54, "3": 21}, "Ta": {"4": 1, "5": 9, "6": 18, "7": 2}}, "structure_before_relaxing_made_from_the_r2scan_host": {"lattice_angstrom": [[11.771, -0.259, -0.158], [-0.258, 11.714, 0.072], [-0.147, 0.063, 10.835]], "positions_angstrom": {"O1": [6.88, 5.65, 2.78], "O2": [3.8, 0.93, 8.19], "O3": [10.75, 1.14, 3.87], "O4": [6.19, 8.53, 7.12], "O5": [0.07, 5.25, 7.31], "O6": [11.25, 5.93, 4.68], "O7": [5.7, 2.17, 9.89], "O8": [7.59, 6.25, 7.73], "O9": [4.79, 5.9, 7.98], "O10": [0.36, 3.97, 9.86], "O11": [8.88, 4.71, 0.42], "O12": [8.34, 9.63, 6.53], "O13": [4.68, 4.22, 3.54], "O14": [10.03, 8.7, 3.91], "O15": [6.92, 3.32, 1.42], "O16": [3.72, 3.0, 0.75], "O17": [0.02, 7.33, 10.18], "O18": [7.99, 8.76, 2.0], "O19": [2.47, 4.02, 6.28], "O20": [2.38, 10.32, 9.46], "O21": [5.54, 10.63, 3.24], "O22": [1.29, 1.76, 7.26], "O23": [2.24, 11.01, 6.67], "O24": [1.93, 5.25, 3.95], "O25": [4.18, 1.75, 5.39], "O26": [5.2, 10.63, 8.81], "O27": [0.22, 9.36, 5.98], "O28": [8.71, 3.28, 3.51], "O29": [5.91, 9.42, 0.52], "O30": [2.63, 3.12, 8.89], "O31": [11.24, 0.87, 9.79], "O32": [4.19, 6.58, 5.5], "O33": [7.0, 7.18, 4.82], "O34": [10.67, 11.43, 1.7], "O35": [6.95, 1.12, 4.34], "O36": [3.32, 9.97, 1.47], "O37": [2.08, 2.46, 3.25], "O38": [4.24, 0.28, 0.14], "O39": [1.94, 1.11, 10.06], "O40": [7.75, 3.27, 7.35], "O41": [1.88, 0.48, 1.67], "O42": [-0.07, 3.37, 5.35], "O43": [5.27, 11.01, 6.23], "O44": [9.28, 1.61, 5.73], "O45": [8.77, 1.92, 9.84], "O46": [9.37, 9.86, 0.3], "O47": [9.12, 7.62, 10.1], "O48": [10.74, 8.2, 1.55], "O49": [4.25, 6.86, 3.08], "O50": [7.81, 0.35, 7.66], "O51": [9.7, 5.87, 2.59], "O52": [6.9, 6.97, 10.6], "O53": [10.74, 9.3, 8.57], "O54": [1.86, 6.74, 6.01], "O55": [1.03, 7.52, 3.08], "O56": [8.87, 1.57, 1.63], "O57": [0.51, 10.06, 0.28], "O58": [6.21, 4.84, 5.71], "O59": [0.43, 10.75, 3.52], "O60": [9.99, 5.4, 8.98], "O61": [2.64, 8.86, 4.65], "O62": [4.86, 3.24, 7.58], "O63": [4.79, 1.31, 2.74], "O64": [1.16, 0.84, 4.98], "O65": [9.68, 7.58, 6.49], "O66": [11.65, 2.16, 1.5], "O67": [6.76, 0.35, 0.83], "O68": [10.55, 11.29, 6.5], "O69": [6.91, 4.48, 9.39], "O70": [3.49, 8.67, 7.61], "O71": [2.02, 6.32, 8.67], "O72": [3.15, 11.3, 4.21], "O73": [10.78, 2.15, 7.67], "O74": [7.52, 9.66, 9.23], "Ta75": [7.51, 8.73, 10.9], "Ta76": [8.28, 4.61, 2.24], "Ta77": [7.33, 2.0, 0.21], "Ta78": [5.55, 5.86, 4.2], "Ta79": [9.51, 9.79, 2.37], "Ta80": [8.82, 1.89, 7.7], "Ta81": [6.67, 10.31, 7.66], "Ta82": [0.74, 2.27, 9.05], "Ta83": [7.74, 7.66, 6.42], "Ta84": [3.79, 2.84, 2.63], "Ta85": [1.61, 10.39, 4.97], "Ta86": [8.26, 5.8, 9.72], "Ta87": [5.14, 0.19, 4.53], "Ta88": [2.67, 7.04, 4.08], "Ta89": [10.46, 1.18, 0.57], "Ta90": [0.7, 1.01, 3.05], "Ta91": [11.39, 1.3, 5.82], "Ta92": [3.27, 2.45, 6.86], "Ta93": [0.82, 4.99, 5.5], "Ta94": [3.26, 6.86, 7.36], "Ta95": [0.15, 5.69, 9.08], "Ta96": [8.71, 1.35, 3.82], "Ta97": [3.45, 10.6, 8.03], "Ta98": [10.39, 9.36, 6.75], "Ta99": [3.81, 2.0, 9.96], "Ta100": [5.1, 10.8, 1.44], "Ta101": [10.8, 8.6, 10.43], "Ta102": [10.94, 7.14, 3.25], "Ta103": [6.14, 4.61, 7.6], "Ta104": [2.13, 10.98, 0.42], "P105": [8.62, 11.17, 3.33]}}, "gap_in_hse06_ev": 4.88, "gap_in_r2scan_ev": 3.79, "levels": [{"charges": "+1/0", "above_valence_edge_in_hse06_ev": 3.79, "below_conduction_edge_in_hse06_ev": 1.09, "above_valence_edge_in_r2scan_ev": 2.84}, {"charges": "0/−1", "above_valence_edge_in_hse06_ev": 3.53, "below_conduction_edge_in_hse06_ev": 1.35, "above_valence_edge_in_r2scan_ev": 2.72}, {"charges": "+1/−1", "above_valence_edge_in_hse06_ev": 3.66, "below_conduction_edge_in_hse06_ev": 1.22, "above_valence_edge_in_r2scan_ev": 2.78}], "vertical_levels": [{"from_charge": "0", "to_charge": "+1", "above_valence_edge_in_hse06_ev": 1.63, "below_conduction_edge_in_hse06_ev": 3.25}, {"from_charge": "0", "to_charge": "−1", "above_valence_edge_in_hse06_ev": 4.49, "below_conduction_edge_in_hse06_ev": 0.39}, {"from_charge": "−1", "to_charge": "0", "above_valence_edge_in_hse06_ev": 2.55, "below_conduction_edge_in_hse06_ev": 2.33}], "u_by_charge_in_hse06_ev": {"0": -0.26}, "states_in_hse06": [{"charge": "+1", "unpaired_electrons": 0, "carriers": "on or beside the defect", "lowest_of_the_charges_tried_at_fermi_levels": "below 3.66 eV", "formation_energy_in_r2scan_ev": 2.84, "correction_included_in_hse06_ev": 0.12, "bonds_of_the_added_P": "O at 1.79, Ta at 2.52, Ta at 2.60, Ta at 2.88 Å", "new_bonds_between_anions": ["O3–P105 at 1.79 Å"], "other_minima": [{"uncorrected_energy_over_this_in_hse06_ev": 0.14, "unpaired_electrons": 0}, {"uncorrected_energy_over_this_in_hse06_ev": 1.02, "unpaired_electrons": 2}], "unpaired_electrons_tried_in_either_method": [0, 2], "starts": {"HSE06": 3, "r²SCAN": 19}, "largest_force_ev_per_angstrom": 0.025, "relaxed_positions_of_atoms_that_moved_over_0.15_angstrom": {"O1": [7.0, 5.77, 2.87], "O3": [10.56, 0.72, 3.99], "O4": [6.15, 8.44, 7.33], "O5": [-0.09, 5.22, 7.11], "O6": [11.33, 5.61, 4.25], "O7": [5.7, 2.33, 9.93], "O8": [7.73, 6.31, 7.95], "O10": [0.51, 4.02, 9.77], "O11": [8.55, 4.14, 0.3], "O12": [8.07, 9.63, 6.51], "O13": [4.82, 4.34, 3.73], "O14": [10.52, 8.27, 3.53], "O15": [6.67, 3.27, 1.68], "O17": [0.09, 7.41, 9.67], "O18": [8.5, 9.0, 2.01], "O23": [2.18, 10.86, 6.56], "O24": [2.11, 5.06, 3.93], "O25": [4.06, 1.63, 5.46], "O26": [5.12, 10.51, 8.88], "O27": [0.0, 9.52, 5.78], "O28": [8.65, 3.45, 3.62], "O29": [6.19, 9.36, 0.67], "O31": [11.27, 1.12, 9.97], "O33": [6.69, 7.71, 4.63], "O34": [10.62, 11.6, 1.59], "O35": [6.87, 1.14, 4.49], "O36": [3.41, 9.93, 1.31], "O40": [7.76, 3.32, 7.58], "O42": [-0.06, 3.19, 5.13], "O43": [5.09, 10.96, 6.3], "O44": [9.28, 1.78, 5.83], "O46": [9.69, 9.8, 0.11], "O47": [9.2, 7.63, 9.9], "O48": [10.99, 7.94, 1.13], "O51": [9.75, 5.62, 2.04], "O52": [7.33, 6.88, 11.1], "O53": [10.6, 9.33, 8.21], "O54": [1.78, 6.65, 5.85], "O55": [1.24, 7.09, 2.62], "O56": [8.79, 1.64, 1.79], "O58": [6.61, 5.61, 5.88], "O59": [0.27, 10.68, 3.29], "O60": [10.03, 5.24, 9.21], "O61": [2.31, 8.75, 4.43], "O62": [5.01, 3.39, 7.28], "O63": [4.76, 1.49, 2.95], "O64": [1.05, 0.71, 4.91], "O65": [9.4, 7.66, 6.1], "O66": [11.56, 2.31, 1.77], "O68": [10.43, 11.41, 6.66], "O69": [6.66, 4.77, 9.47], "O71": [2.0, 6.18, 8.47], "Ta75": [7.81, 8.73, 11.06], "Ta77": [7.28, 2.17, 0.32], "Ta78": [5.59, 6.13, 4.15], "Ta79": [10.34, 9.63, 2.05], "Ta81": [6.67, 10.24, 7.85], "Ta83": [7.49, 7.58, 6.32], "Ta84": [3.85, 3.01, 2.77], "Ta85": [1.48, 10.36, 4.85], "Ta88": [2.63, 6.93, 3.94], "Ta89": [10.37, 1.43, 0.67], "Ta92": [3.39, 2.51, 6.94], "Ta93": [0.84, 4.84, 5.38], "Ta95": [0.14, 5.66, 8.87], "Ta96": [8.56, 1.56, 4.05], "Ta98": [10.09, 9.47, 6.37], "Ta101": [10.88, 8.67, 9.95], "Ta102": [11.13, 6.74, 2.74], "Ta103": [6.2, 4.82, 7.66], "P105": [9.3, 10.95, 4.04]}}, {"charge": "0", "unpaired_electrons": 1, "carriers": "on or beside the defect", "formation_energy_in_r2scan_ev": 5.68, "bonds_of_the_added_P": "Ta at 2.40, Ta at 2.57 Å", "atoms_with_most_spin": [{"atom": "P105", "spin": 0.75}], "unpaired_electrons_tried_in_either_method": [1], "starts": {"HSE06": 1, "r²SCAN": 20}, "largest_force_ev_per_angstrom": 0.021, "relaxed_positions_of_atoms_that_moved_over_0.15_angstrom": {"O1": [7.22, 5.86, 3.03], "O2": [3.8, 0.86, 8.0], "O4": [6.31, 8.4, 7.61], "O5": [-0.07, 5.37, 6.94], "O6": [11.75, 5.47, 3.89], "O7": [5.35, 2.58, 10.06], "O8": [7.73, 6.18, 8.14], "O10": [0.47, 3.97, 9.58], "O11": [8.8, 4.07, 0.38], "O12": [8.21, 9.57, 6.75], "O13": [5.02, 4.43, 3.86], "O14": [11.03, 8.15, 2.99], "O15": [6.72, 3.52, 1.57], "O16": [3.49, 3.44, 1.12], "O17": [0.06, 7.57, 8.89], "O18": [8.57, 8.57, 2.2], "O20": [2.45, 10.52, 9.33], "O21": [5.43, 11.03, 2.97], "O23": [2.12, 10.69, 6.56], "O24": [2.5, 4.97, 3.95], "O25": [3.96, 1.78, 5.41], "O27": [-0.05, 9.43, 5.76], "O28": [8.69, 3.46, 3.67], "O29": [6.39, 9.42, 0.78], "O30": [2.78, 3.1, 8.95], "O31": [11.15, 1.03, 9.87], "O33": [6.87, 7.74, 4.87], "O34": [10.45, 11.63, 1.54], "O36": [3.59, 9.96, 1.09], "O37": [1.93, 2.49, 3.29], "O38": [4.17, 0.51, 0.32], "O41": [1.71, 0.33, 1.65], "O43": [4.85, 11.06, 6.13], "O46": [9.89, 9.42, 0.43], "O47": [9.22, 7.54, 9.95], "O48": [11.6, 6.89, 0.43], "O49": [4.53, 7.06, 3.12], "O51": [9.87, 5.62, 2.08], "O52": [7.38, 6.67, 11.2], "O53": [10.64, 9.49, 8.46], "O54": [1.94, 6.66, 5.83], "O55": [1.7, 6.95, 2.46], "O56": [8.71, 1.72, 1.72], "O57": [0.71, 9.75, 0.24], "O58": [6.72, 5.56, 6.02], "O59": [0.07, 10.77, 3.37], "O60": [10.14, 5.21, 9.19], "O61": [2.31, 8.77, 4.33], "O62": [5.06, 3.34, 7.32], "O63": [4.58, 1.8, 3.01], "O64": [1.02, 0.68, 4.9], "O65": [9.51, 7.59, 6.36], "O66": [11.56, 2.32, 1.52], "O67": [6.72, 0.67, 0.51], "O69": [6.96, 4.33, 9.54], "O71": [2.12, 6.06, 8.5], "O72": [3.0, 11.27, 4.07], "O74": [7.79, 9.75, 9.65], "Ta75": [7.89, 8.51, 11.27], "Ta77": [7.22, 2.52, 0.11], "Ta78": [5.79, 6.15, 4.27], "Ta79": [10.19, 9.79, 2.35], "Ta81": [6.89, 10.17, 8.16], "Ta83": [7.62, 7.53, 6.54], "Ta84": [3.63, 3.33, 3.03], "Ta85": [1.43, 10.35, 4.85], "Ta86": [8.48, 5.67, 9.86], "Ta87": [4.9, 0.31, 4.46], "Ta88": [2.84, 6.98, 3.97], "Ta89": [10.26, 1.46, 0.56], "Ta90": [0.61, 1.14, 2.93], "Ta92": [3.38, 2.5, 7.02], "Ta93": [1.02, 4.87, 5.36], "Ta95": [0.23, 5.71, 8.68], "Ta96": [8.57, 1.51, 3.9], "Ta97": [3.55, 10.69, 7.81], "Ta98": [10.22, 9.42, 6.67], "Ta99": [3.58, 2.32, 10.49], "Ta100": [5.33, 10.93, 1.16], "Ta101": [11.05, 8.41, 10.07], "Ta102": [11.54, 6.55, 2.31], "Ta103": [6.28, 4.69, 7.73], "P105": [8.66, 10.69, 3.96]}}, {"charge": "−1", "unpaired_electrons": 0, "lowest_of_the_charges_tried_at_fermi_levels": "above 3.66 eV", "formation_energy_in_r2scan_ev": 8.4, "correction_included_in_hse06_ev": -0.01, "bonds_of_the_added_P": "Ta at 2.30, Ta at 2.45 Å", "unpaired_electrons_tried_in_either_method": [0], "starts": {"HSE06": 1, "r²SCAN": 10}, "largest_force_ev_per_angstrom": 0.018, "relaxed_positions_of_atoms_that_moved_over_0.15_angstrom": {"O1": [7.19, 5.79, 3.01], "O2": [3.82, 0.89, 8.04], "O3": [10.69, 1.29, 3.84], "O4": [6.3, 8.39, 7.53], "O5": [-0.06, 5.44, 7.01], "O6": [11.69, 5.53, 4.03], "O7": [5.35, 2.59, 10.07], "O8": [7.74, 6.18, 8.1], "O10": [0.47, 3.97, 9.6], "O11": [8.78, 4.1, 0.38], "O12": [8.22, 9.57, 6.7], "O13": [4.97, 4.43, 3.88], "O14": [10.93, 8.2, 3.24], "O15": [6.7, 3.48, 1.57], "O16": [3.47, 3.46, 1.13], "O17": [0.09, 7.57, 9.1], "O18": [8.66, 8.33, 2.11], "O19": [2.48, 4.07, 6.45], "O20": [2.43, 10.54, 9.34], "O21": [5.38, 11.08, 2.98], "O23": [2.12, 10.73, 6.57], "O24": [2.46, 4.99, 3.98], "O25": [3.91, 1.79, 5.43], "O27": [0.0, 9.42, 5.82], "O28": [8.68, 3.39, 3.68], "O29": [6.41, 9.45, 0.82], "O30": [2.78, 3.12, 8.97], "O31": [11.15, 0.99, 9.84], "O32": [4.32, 6.68, 5.53], "O33": [6.89, 7.71, 4.82], "O34": [10.49, 11.64, 1.58], "O35": [6.79, 1.23, 4.41], "O36": [3.6, 9.97, 1.08], "O37": [1.88, 2.51, 3.3], "O38": [4.18, 0.53, 0.34], "O41": [1.73, 0.34, 1.67], "O42": [0.03, 3.34, 5.45], "O43": [4.85, 11.08, 6.15], "O46": [9.82, 9.53, 0.43], "O47": [9.2, 7.55, 9.95], "O48": [11.46, 7.07, 0.63], "O49": [4.49, 7.04, 3.11], "O51": [9.86, 5.55, 2.18], "O52": [7.29, 6.68, 11.1], "O53": [10.63, 9.47, 8.48], "O54": [1.95, 6.7, 5.87], "O55": [1.59, 6.98, 2.56], "O56": [8.71, 1.75, 1.67], "O57": [0.7, 9.82, 0.27], "O58": [6.72, 5.56, 5.99], "O59": [0.05, 10.78, 3.41], "O60": [10.16, 5.23, 9.23], "O61": [2.33, 8.8, 4.35], "O62": [5.06, 3.34, 7.32], "O63": [4.53, 1.82, 3.03], "O64": [1.02, 0.7, 4.91], "O65": [9.53, 7.58, 6.35], "O66": [11.57, 2.32, 1.48], "O67": [6.72, 0.67, 0.49], "O69": [6.97, 4.32, 9.51], "O71": [2.15, 6.09, 8.53], "O72": [2.98, 11.28, 4.1], "O74": [7.75, 9.72, 9.59], "Ta75": [7.87, 8.5, 11.25], "Ta77": [7.24, 2.52, 0.1], "Ta78": [5.78, 6.14, 4.25], "Ta79": [10.09, 9.8, 2.43], "Ta81": [6.86, 10.16, 8.11], "Ta83": [7.64, 7.53, 6.5], "Ta84": [3.58, 3.34, 3.05], "Ta85": [1.42, 10.37, 4.86], "Ta86": [8.46, 5.68, 9.85], "Ta87": [4.89, 0.35, 4.48], "Ta88": [2.82, 7.0, 3.99], "Ta89": [10.28, 1.44, 0.55], "Ta90": [0.59, 1.13, 2.94], "Ta92": [3.37, 2.51, 7.05], "Ta93": [1.01, 4.9, 5.43], "Ta95": [0.25, 5.73, 8.75], "Ta96": [8.54, 1.41, 3.9], "Ta97": [3.53, 10.71, 7.82], "Ta98": [10.23, 9.41, 6.69], "Ta99": [3.58, 2.34, 10.51], "Ta100": [5.34, 10.94, 1.18], "Ta101": [10.99, 8.5, 10.16], "Ta102": [11.42, 6.63, 2.48], "Ta103": [6.29, 4.69, 7.7], "P105": [8.44, 10.68, 3.77]}}]}